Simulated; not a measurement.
{"formula": "Ni2CuGa2", "space_group": "P4/mbm", "property": "optical response and colour of a metal", "method": {"name": "r²SCAN", "program": "dft", "known_error": "In our tests on 21 metals, its reflectance near 633 nm missed the measured one by 4 percentage points in the median, but by 19 to 28 in copper, TiN and AuAl₂, and in an earlier test by 38 in VN."}, "notes": ["The spectrum is that of independent particles, without local fields or spin–orbit coupling. The free electrons' damping isn't calculated, but taken as 0.1 eV. The transitions between bands are smeared by 0.1 eV, and their lifetimes, which would smooth peaks and dips, are left out.", "A reflectance is a flat surface's at normal incidence, and the colour is that of its mirror reflection in daylight. They and ε are means over polarisations. The film is free-standing and has that mean ε, and the sunlight is AM1.5G. The sphere is far smaller than the wavelength, and a value for a range is a mean over photon energy.", "r²SCAN puts the filled d bands of Cu too high, so any transitions from them begin too low, in a true metal by some tenths of an eV.", "The lowest plasmon is taken as the first energy at which ε₁ rises through zero with an ε₂ under 2, or under 5 if that zero is sharp. The strongest peak of energy loss can lie far higher. Over 8 eV ε₁ often grazes zero, so the plasmon can be many eV wide, and another zero could have counted. Its energy hasn't been tested against measurement."], "structure": {"cell": {"a": 6.753, "c": 2.724}, "sites": [["Ni", "4g", 0.1473, 0.6473, 0], ["Cu", "2b", 0, 0, 0.5], ["Ga", "4h", 0.3501, 0.8501, 0.5]], "relaxed_in": "r²SCAN", "starting_structure": "a calculated one from the Alexandria database"}, "values": {"unscreened_plasma_energy_of_free_electrons_eV": 4.97, "least_unscreened_plasma_energy_over_polarisations_eV": 4.66, "polarisation_of_plasmon_and_onset": "along c", "lowest_plasmon_eV": 14.84, "interband_onset_eV": null, "reflectance_percent": {"450 nm": 50, "550 nm": 49, "633 nm": 46, "650 nm": 46}, "permittivity_at_633_nm": {"ε1": 3.1, "ε2": 16}, "interband_ε2": {"0.5 eV": 33, "0.75 eV": 26, "1 eV": 23, "1.25 eV": 15, "1.5 eV": 15, "2 eV": 16, "3 eV": 12, "5 eV": 11}, "colour_CIELAB": {"L*": 75, "a*": -3, "b*": -2, "C*": 3}, "sunlight_absorbed_by_an_opaque_piece_percent": 45, "daylight_through_a_10_nm_film_percent": 27, "width_of_hyperbolic_range_eV": 0.0, "absorption_of_a_small_sphere_in_water_um2_per_um3": {"400 to 700 nm": 15, "700 to 1350 nm": 8.4}, "mean_interband_ε2_from_800_to_2500_nm": 21}, "ground_state": {"method": "r²SCAN", "program": "dft", "energy_above_hull_meV_per_atom": 100, "magnetic_order": "none"}, "notes_on_the_results": {"notes": ["The free electrons' plasma energy is 4.97 eV (4.7 across c and 5.5 along c). The plasmon is given for light polarised along c, where the crystal conducts best. That polarisation's ε₁ first rises through zero at 1.52 eV, but with an ε₂ of 5.6 that is too damped to count as a plasmon. The lowest zero that is sharp, or has little loss, is the plasmon at 14.84 eV.", "Up to 8 eV, the mean ε₂ of the transitions between bands has local peaks of 17 at 2.4 eV and 12 at 4.8 eV. For light polarised along c, the ε₂ of the transitions between bands is already over 1 at 0.3 eV, the lowest energy that is looked at, so no onset is given. A clear window, in which it stays under 1 just above the plasmon, is looked for only where the plasmon lies under 5 eV.", "At 633 nm, by axis, ε is 1.0 + 20i across c and 7.3 + 7.3i along c. Depending on the polarisation, it reflects 53% across c and 31% along c, a contrast of 22 points.", "Between 0.5 and 5 eV, a small sphere of it in water absorbs with its most prominent peak at 1.43 eV, where its cross-section for each volume is 14 μm² per μm³ and ε is −2.8 + 5.8i for the polarisation that absorbs most. By 5 eV that cross-section has risen further, to 43. The sphere's plasmon needs ε₁ near −3.5 and a small ε₂.", "From 2.25 eV to 3.66 eV, ε₁ is negative for one polarisation and positive for another, and that is the widest of several such stretches. But to count as hyperbolic it has to be larger in size than ε₂ in both, and no such range is 0.05 eV wide. Within that stretch it comes nearest at 3.16 eV, where ε is −2.7 + 11i across c and 3.8 + 9.9i along c."]}, "run_times": {"this_property": ["r²SCAN single point with independent-particle optics (10 atoms, 500 k-points, 143 bands, k·p interpolation between the k-points): 3.5 min on 4 vCPUs (Intel Xeon)."]}}